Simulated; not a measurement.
{"formula": "Ta8Nb5", "space_group": "P-1", "property": "electric field gradients and quadrupole couplings", "method": {"name": "r²SCAN", "program": "dft", "known_error": "In our tests on 74 crystals, 83 quadrupole couplings of various elements lay typically 10% from the measured ones, and within 25% four times in five, though small ones can be far off."}, "notes": ["The gradients are for atoms at rest. Vzz is the tensor's principal value of largest size. A coupling is the size of eQVzz/h, for the isotope's tabulated quadrupole moment Q (Stone, IAEA, INDC(NDS)-0833, 2021). A site's number counts its element's sites in the structure's order.", "Spin–orbit coupling is left out, which can move the gradients at and beside Ta. In our tests it moved some heavy elements' by next to nothing, and Bi's in Bi₂Se₃ by over half."], "caution": "Some of these results are doubtful; see the notes after them.", "values": {"sites": {"Ta1": {"Vzz_1e21_V_per_m2": -3.33, "asymmetry": 0.65, "isotope": "181Ta", "quadrupole_coupling_size_MHz": 255, "highest_NQR_line_MHz": 52.2}, "Ta2": {"Vzz_1e21_V_per_m2": -2.0, "asymmetry": 0.85, "isotope": "181Ta", "quadrupole_coupling_size_MHz": 153, "highest_NQR_line_MHz": 30.3}, "Ta3": {"Vzz_1e21_V_per_m2": -3.74, "asymmetry": 0.27, "isotope": "181Ta", "quadrupole_coupling_size_MHz": 287, "highest_NQR_line_MHz": 61.0}, "Ta4": {"Vzz_1e21_V_per_m2": null}, "Nb1": {"Vzz_1e21_V_per_m2": 1.85, "asymmetry": 0.57, "Vzz_axis": "towards a neighbouring Nb", "isotope": "93Nb", "quadrupole_coupling_size_MHz": 14.4, "highest_NQR_line_MHz": 2.33}, "Nb2": {"Vzz_1e21_V_per_m2": 1.32, "asymmetry": 0.93, "Vzz_axis": "at 20° to its shortest bond (to Nb)", "isotope": "93Nb", "quadrupole_coupling_size_MHz": 10.2, "highest_NQR_line_MHz": 1.57}, "Nb3": {"Vzz_1e21_V_per_m2": 1.03, "asymmetry": 0.17, "Vzz_axis": "at 18° to its shortest bond (to Nb)", "isotope": "93Nb", "quadrupole_coupling_size_MHz": 7.96, "highest_NQR_line_MHz": 1.32}}}, "structure": {"cell": {"a": 5.471, "b": 5.482, "c": 8.098, "alpha": 104.26, "beta": 89.84, "gamma": 95.34}, "sites": [["Ta", "2i", 0.0701, 0.8481, 0.309], ["Ta", "2i", 0.16, 0.6848, 0.6147], ["Ta", "2i", 0.3135, 0.3837, 0.2316], ["Ta", "2i", 0.4562, 0.0851, 0.848], ["Nb", "1a", 0, 0, 0], ["Nb", "2i", 0.2248, 0.5452, 0.9256], ["Nb", "2i", 0.3853, 0.2244, 0.5363]], "relaxed_in": "r²SCAN", "starting_structure": "a guess, made by putting other elements into another crystal's structure, and relaxing or resizing it with learned potentials"}, "ground_state": {"method": "r²SCAN", "program": "dft", "energy_above_hull_meV_per_atom": 1, "magnetic_order": "none"}, "notes_on_the_results": {"notes": ["In 10²¹ V/m², Vzz comes out as +0.76 (asymmetry 0.23) at Ta4. That isn't given as a value, since it changes much with the k-points.", "At Nb2, a coarser mesh of k-points changes the gradient by 6%.", "At Nb3, a coarser mesh of k-points changes the gradient by 10%.", "By Löwdin's projections, Nb1's d orbitals hold 4.44 electrons, and dxy + dx²−y² − (dxz + dyz)/2 − dz² is −0.01, with z along the axis of Vzz; Nb2's d orbitals hold 4.45 electrons, and dxy + dx²−y² − (dxz + dyz)/2 − dz² is 0.00, with z along the axis of Vzz; Nb3's d orbitals hold 4.46 electrons, and dxy + dx²−y² − (dxz + dyz)/2 − dz² is −0.02, with z along the axis of Vzz. These counts move charge from anions to cations, so they compare only between sites with like neighbours, and to about 0.03 electron. A positive imbalance makes Vzz more positive, but uneven p orbitals, which aren't counted, often outweigh it.", "At Ta1, Ta2 and Ta3, a coarser mesh of k-points may change the gradient by up to a quarter, or by 0.04 × 10²¹ V/m² where it is small.", "Where the asymmetry is near 1, Vzz's sign and axis say little."]}, "run_times": {"this_property": ["r²SCAN single point with electric field gradients, 2 runs (13 atoms): 21 s (400 k-points) and 44 s (864 k-points) on 16 vCPUs (AMD EPYC).", "r²SCAN single point (13 atoms, 400 k-points): 32 s on 16 vCPUs (AMD EPYC).", "Together these used 26 vCPU-minutes."]}}